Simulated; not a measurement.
{"formula": "NaBeZnAs2", "space_group": "C2/m", "property": "Bader charges", "method": {"name": "r²SCAN, with Bader's analysis of the density", "program": "our DFT code", "known_error": "In our tests on over 100 crystals, our DFT code's and VASP's mean charges of an element differed by 0.01 e in the median, and by about 0.3 e at most, in perchlorates, where our DFT code's match a calculation with all the electrons."}, "notes": ["Sites are numbered by element in the order of the structure's list, and are given only where an element's atoms differ by 0.05 e or more.", "A Bader charge is not an oxidation state: in a salt it's usually smaller, and in an alloy it also counts how the atoms share the space.", "Our own script averages the atoms' charges, and gives any maximum of the density on a bond between two like atoms of a non-metal or metalloid to those atoms."], "caution": "The crystal's structure or ground state is in some doubt; see the notes after the results.", "values": {"mean_charges_e": {"Na": 0.84, "Be": 1.55, "Zn": 0.47, "As": -1.43}, "charges_of_unlike_sites_e": {"As1": -1.51, "As2": -1.35}, "mean_basin_volumes_Å3": {"Na": 9.5, "Be": 3.0, "Zn": 14.8, "As": 32.0}}, "structure": {"cell": {"a": 12.23, "b": 4.039, "c": 8.115, "beta": 114.23}, "sites": [["Na", "4i", 0.2042, 0, 0.1413], ["Be", "4i", 0.0141, 0, 0.7129], ["Zn", "4i", 0.3591, 0, 0.59], ["As", "4i", 0.1495, 0, 0.5885], ["As", "4i", 0.4565, 0, 0.1169]], "relaxed_in": "r²SCAN", "starting_structure": "a calculated one from the Alexandria database"}, "ground_state": {"method": "r²SCAN", "program": "our DFT code", "energy_above_hull_meV_per_atom": 51, "magnetic_order": "none"}, "notes_on_the_results": {"notes": ["The remaining notes are on the crystal's structure and ground state.", "In r²SCAN, a gap as narrow as this crystal's is often half the real one, or less."]}, "run_times": {"this_property": ["Our DFT code, r²SCAN single point with Bader charges (10 atoms, 240 k-points): 48 s on 4 vCPUs (Intel Xeon)."]}}